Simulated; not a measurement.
{"formula": "Zr2Ru", "space_group": "Cmcm", "property": "plasma frequency and Fermi velocity", "method": {"name": "r²SCAN", "program": "The DFT code and BoltzTraP2 26.3.1", "known_error": "In our tests on 28 metals, its plasma frequencies missed the measured ones by 13% in the median and were mostly too high, most of all in the magnets Fe and FeSn, at 1.7 and 2.6 times the measured."}, "notes": ["BoltzTraP2 interpolated the bands from 792 irreducible k-points. The sums over the Fermi surface are at 300 K, without spin–orbit coupling. The plasma frequency is Drude's, unscreened. All electrons are taken to have one mean free path λ, which isn't calculated. Correlations that make electrons heavier are left out."], "caution": "The crystal's structure or ground state is in some doubt; see the notes after the results.", "values": {"plasma_frequency_eV": 4.11, "rms_fermi_velocity_1e5_m_per_s": 4.13, "resistivity_times_mean_free_path_1e-16_ohm_m2": 13.6, "lowest_plasma_frequency_eV": 3.49, "highest_plasma_frequency_eV": 4.45, "resistivity_times_mean_free_path_along_best_axis_1e-16_ohm_m2": 11.3, "resistivity_times_mean_free_path_along_worst_axis_1e-16_ohm_m2": 19.4}, "structure": {"cell": {"a": 3.311, "b": 14.355, "c": 4.813}, "sites": [["Zr", "4c", 0, 0.0766, 0.25], ["Zr", "4c", 0, 0.7672, 0.25], ["Ru", "4c", 0, 0.4216, 0.25]], "relaxed_in": "r²SCAN", "starting_structure": "a calculated one from the Open Quantum Materials Database"}, "ground_state": {"method": "r²SCAN", "program": "dft", "energy_above_hull_meV_per_atom": 29, "magnetic_order": "none"}, "notes_on_the_results": {"notes": ["The plasma frequency is 4.45 eV along a, 4.32 along c and 3.49 along b, with a root mean square of 4.11. On their own k-mesh, these sums have 0.72 states per eV and atom at the Fermi level.", "The resistivity times λ is 11.3 × 10⁻¹⁶ Ω m² along a, 12.3 along c and 19.4 along b, with a harmonic mean of 13.6.", "The remaining notes are on the crystal's structure and ground state.", "Another structure of this formula, one from Alexandria in space group P4/mmm, lies 7 meV per atom below the crystal."]}, "run_times": {"this_property": ["r²SCAN single point with band energies (6 atoms, 360 k-points, bands at 144 k-points): 15 s on 4 vCPUs (Intel Xeon).", "r²SCAN single point with band energies, 4 runs (6 atoms, 360 k-points): from 8 s (bands at 307 k-points) to 12 s (bands at 792 k-points) on 16 vCPUs (AMD EPYC), summing to 38 s.", "BoltzTraP2, band interpolation and Boltzmann transport, 3 runs (6 atoms, 5 bands): from 5 s (144 irreducible k-points) to 7 s (792 irreducible k-points) on 4 vCPUs (AMD EPYC), summing to 18 s.", "Together these used 12 vCPU-minutes."]}}